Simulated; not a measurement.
{"formula": "Rb3Cd2SbO6", "space_group": "C2/m", "property": "Bader charges", "method": {"name": "r²SCAN, with Bader's analysis of the density", "program": "our DFT code", "known_error": "In our tests on over 100 crystals, our DFT code's and VASP's mean charges of an element differed by 0.01 e in the median, and by about 0.3 e at most, in perchlorates, where our DFT code's match a calculation with all the electrons."}, "notes": ["A Bader charge is not an oxidation state: in a salt it's usually smaller, and in an alloy it also counts how the atoms share the space.", "Our own script averages the atoms' charges, and gives any maximum of the density on a bond between two like atoms of a non-metal or metalloid to those atoms.", "The values leave out spin–orbit coupling.", "The remaining notes are on the crystal's structure and ground state.", "The gap of an oxide of Zn, Cd, In or tetravalent Sn in r²SCAN is often half the real one."], "values": {"mean_charges_e": {"Rb": 0.83, "Cd": 1.25, "Sb": 2.92, "O": -1.32}, "mean_basin_volumes_Å3": {"Rb": 21.6, "Cd": 15.3, "Sb": 9.6, "O": 14.0}}, "structure": {"cell": {"a": 5.852, "b": 10.155, "c": 6.639, "beta": 106.82}, "sites": [["Rb", "2a", 0, 0, 0], ["Rb", "4g", 0, 0.3251, 0], ["Cd", "4h", 0, 0.166, 0.5], ["Sb", "2d", 0, 0.5, 0.5], ["O", "4i", 0.2711, 0, 0.6804], ["O", "8j", 0.2047, 0.355, 0.6744]], "relaxed_in": "r²SCAN", "starting_structure": "a calculated one from the Alexandria database"}, "ground_state": {"method": "r²SCAN", "program": "our DFT code", "energy_above_hull_meV_per_atom": 6, "magnetic_order": "none"}, "run_times": {"this_property": ["Our DFT code, r²SCAN single point with Bader charges (12 atoms, 245 k-points): 33 s on 4 vCPUs (Intel Xeon)."]}}